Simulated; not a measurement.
{"formula": "YAu3Zn2", "space_group": "P6_3/mmc", "property": "orbital make-up of the electronic states", "method": {"name": "r²SCAN, with Löwdin's projections of the states", "program": "our DFT code", "known_error": "In our tests on 61 crystals, our DFT code and VASP agreed within 0.05 eV on a centre and 1 point on a share nine times in ten, but another choice of orbitals often changes a share by 10 to 60% of itself, and typically moves a centre by 0.1 eV, or by 0.3 for an early metal's d and 0.7 for a metal's p."}, "notes": ["Our DFT code projects the states on free atoms' orbitals, made orthogonal by Löwdin's method, and our own script averages over energy, so counts and shares are approximate.", "A shell's centre is the mean energy of the middle 80% of its filled states, over all its element's atoms, and its marks are the means around their 10% and 90% points. Its count includes its share of the bonds, so a formally empty shell has one too.", "In our tests against measurement (in arXiv:1505.05245 and arXiv:2007.11150), r²SCAN put the d states of Zn and Cd 1.6 to 3.2 eV too high.", "Energies are from the Fermi level, and states are counted down to −12 eV, or −17 for Y 4d and Zn 3d. A shell may have gaps between its marks, so its centre is a mean and needn't be a level. Weight in a distant band can pull a mark far out, and the centre too.", "Densities of states are of both spins, and are converged to about 5%, except beside narrow peaks and in dips. Those at the Fermi level are averaged over about 0.1 eV, so beside a steep edge they take in its tail.", "The d shell of Y is wide enough to take in part of the neighbours' states, so its weight in the filled states and at the Fermi level can be too high.", "These states are calculated without spin–orbit coupling, which would split Au 5d."], "caution": "Some of these results are doubtful; see the notes after them.", "structure": {"cell": {"a": 4.465, "c": 12.87}, "sites": [["Y", "2b", 0, 0, 0.25], ["Au", "2a", 0, 0, 0], ["Au", "4f", "1/3", "2/3", 0.1303], ["Zn", "4f", "1/3", "2/3", 0.5806]], "relaxed_in": "r²SCAN", "starting_structure": "a calculated one from the Alexandria database"}, "values": {"filled_shells": {"Y 4d": {"electrons_per_atom": 2.3, "centre_eV": -2.88, "lower_mark_eV": -6.5, "upper_mark_eV": -0.3}, "Au 5d": {"electrons_per_atom": 9.7, "centre_eV": -5.06, "lower_mark_eV": -6.7, "upper_mark_eV": -3.7}, "Zn 3d": {"electrons_per_atom": 10.0, "centre_eV": -7.68, "lower_mark_eV": -8.0, "upper_mark_eV": -6.6}}, "states_at_the_fermi_level_per_eV_per_atom": 0.32, "mean_states_per_eV_per_atom_in_ranges_from_the_fermi_level": {"−1.5 to 0 eV": 0.34, "−0.3 to 0 eV": 0.33, "0 to 0.3 eV": 0.44, "0 to 1.5 eV": 0.37}, "shares_at_the_fermi_level_percent": {"Y 4d": 36, "Au 5d": 10, "Zn 3d": 1, "the rest": 53}, "states_at_the_fermi_level_per_eV_per_atom_of_its_element": {"Y 4d": 0.69, "Au 5d": 0.065, "Zn 3d": 0.006}}, "ground_state": {"method": "r²SCAN", "program": "our DFT code", "energy_above_hull_meV_per_atom": 10, "magnetic_order": "none"}, "notes_on_the_results": {"notes": ["Within 1.5 eV of the Fermi level the density of states, per eV and atom and averaged over about 0.1 eV, is highest (0.51) at +0.25 eV. Within 1.5 eV of the Fermi level it is lowest (0.29) at +0.90 eV.", "The rest of the states lies in shells that aren't named, such as most elements' outer s, or in no orbital, as between the atoms. At the Fermi level it is so large that the named shells are a poor description. Most metals' empty p shells aren't projected on, so their neighbours' counts and shares take in part of that weight."]}, "run_times": {"this_property": ["Our DFT code, r²SCAN single point with density of states (12 atoms, 243 k-points, 1,445-point k-mesh for the density of states): 19 s on 16 vCPUs (AMD EPYC)."]}}